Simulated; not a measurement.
{"formula": "KLi2YCl6", "space_group": "R3", "property": "effective masses", "method": {"name": "r²SCAN+rVV10 without spin–orbit coupling or phonons, as the bare bands' conductivity masses, averaged over each edge's carriers at 300 K", "program": "The DFT code and BoltzTraP2 26.3.1"}, "notes": ["A carrier's mass is the harmonic mean over directions.", "The distance to the next band is the least at one k-point, among the states within 0.1 eV of the edge.", "Coordinates of k are in the reciprocal axes of the conventional cell.", "The remaining notes are on the crystal's structure and ground state.", "The gap of a halide in r²SCAN+rVV10 is typically 25 to 35% too narrow, by our tests."], "caution": "Some of these results are doubtful; see the notes after them.", "values": {"electron_mass_mₑ": 11, "electron_masses_by_direction_mₑ": {"in the ab plane": 11, "along c": 10}, "electron_density_of_states_mass_mₑ": 20, "effective_density_of_conduction_states_at_300_K_per_cm3": 2.3e+21, "conduction_bottom_at": "zone-boundary point k = (0.5, 0, 0.5)", "distance_to_the_next_conduction_band_eV": 0.01, "hole_mass_mₑ": 6.7, "hole_masses_by_direction_mₑ": {"in the ab plane": 5.0, "along c": 20}, "hole_density_of_states_mass_mₑ": 19, "effective_density_of_valence_states_at_300_K_per_cm3": 2.1e+21, "valence_top_at": "near k = (0.41, −0.37, 0.16)", "distance_to_the_next_valence_band_eV": 0.0}, "structure": {"cell": {"a": 6.757, "c": 18.224}, "sites": [["K", "3a", 0, 0, 0], ["Li", "3a", 0, 0, 0.213], ["Li", "3a", 0, 0, 0.721], ["Y", "3a", 0, 0, 0.5233], ["Cl", "9b", 0.0155, 0.3306, 0.7913], ["Cl", "9b", 0.0915, 0.7505, 0.2864]], "relaxed_in": "r²SCAN+rVV10", "starting_structure": "a calculated one from the Alexandria database"}, "ground_state": {"method": "r²SCAN+rVV10", "program": "dft", "energy_above_hull_meV_per_atom": 43, "magnetic_order": "none"}, "notes_on_the_results": {"notes": ["The conduction band comes within 0.02 eV of its bottom at a point near k = (0.41, −0.37, 0.16) too."], "on_the_method": {"known_error": "We have no test on bands as narrow as its electrons' and holes', whose masses depend strongly on the functional, and whose real carriers often hop as small polarons."}}, "run_times": {"this_property": ["r²SCAN+rVV10 single point with band energies, 2 runs (10 atoms, 50 k-points): 11 s (bands at 40 k-points) and 14 s (bands at 2 k-points) on 4 vCPUs (Intel Xeon).", "r²SCAN+rVV10 single point with band energies, 4 runs (10 atoms, 50 k-points): from 11 s (bands at 282 k-points) to 34 s (bands at 320 k-points) on 16 vCPUs, summing to 77 s.", "BoltzTraP2, band interpolation and Boltzmann transport (10 atoms, 11 bands, 528 irreducible k-points): 9 s on 4 vCPUs (AMD EPYC).", "Together these used 23 vCPU-minutes."]}}